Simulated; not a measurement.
{"formula": "YRh", "space_group": "Pm-3m", "property": "relaxed structure and ground state", "method": {"name": "B3LYP", "program": "dft", "in_general": "The crystal is relaxed with density functional theory in a plane-wave PAW code, using B3LYP, a hybrid functional that was fitted to molecules, with a fifth of exact exchange, with spin. DFT starts from a learned potential's guess (PET-MAD or PET-OMat) where that lies near the starting structure, and from the starting structure too where the guess goes far. A few collinear magnetic orders are tried wherever a moment survives, and the relaxation keeps the starting symmetry unless such an order lowers it. All this is at 0 K, for perfectly ordered crystals, without zero-point energy, spin–orbit coupling, a Hubbard U or long-range dispersion forces. Here r²SCAN relaxes each crystal first and searches its magnetic orders. B3LYP then relaxes it again on a coarser k-mesh, and its energy is corrected to the usual mesh by the change that r²SCAN shows between the two. In HSE06, where we tested it, that leaves an error of about 2 meV per atom in an insulator, and up to 20 in a metal. Where both functionals give a crystal no moments and a gap of over 0.15 eV, and r²SCAN shows that the coarser mesh displaces its structure, that is corrected in the same way."}, "notes": ["B3LYP began from r²SCAN's result, and ran on a coarser k-mesh. Its energy is corrected to the usual mesh by the change that r²SCAN shows between the two, which in a metal leaves it uncertain by 5 to 20 meV per atom."], "values": {"volume_Å3_per_atom": 20.58, "density_g_per_cm3": 7.74, "formation_energy_eV_per_atom": -1.162, "band_gap_eV": 0.0, "magnetic_order": "none"}, "structure": {"cell": {"a": 3.453}, "sites": [["Y", "1a", 0, 0, 0], ["Rh", "1b", 0.5, 0.5, 0.5]], "relaxed_in": "B3LYP", "starting_structure": "a measured one from the Crystallography Open Database", "before_relaxation": {"space_group": "Pm-3m", "cell": {"a": 3.407}, "sites": [["Y", "1a", 0, 0, 0], ["Rh", "1b", 0.5, 0.5, 0.5]]}}, "measured": ["Measured at an unlisted temperature: a = 3.407 Å (Dwight et al., Acta Crystallographica 18, 835, 1965; COD 2310893). The relaxed volume is 4.1% larger."], "notes_on_the_results": {"notes": ["Relaxed YRh: space group Pm-3m, 2 atoms in the primitive cell, 20.58 Å³ per atom, 7.74 g/cm³", "Neighbours: Y has 8 Rh at 2.99 Å and 6 Y at 3.45 Å. Rh has 8 Y at 2.99 Å and 6 Rh at 3.45 Å.", "Formation energy: −1.162 eV per atom, from hcp Y (space group P6_3/mmc, antiferromagnetic in the lowest state that our search found in B3LYP, unlike the real metal) and fcc Rh (space group Fm-3m).", "Magnetism: no moments. No lower state with moments came from a search in r²SCAN, or from a start with high spins in B3LYP.", "r²SCAN had relaxed the crystal to 19.93 Å³ per atom.", "Band gap (B3LYP): none, so it is a metal."]}, "run_times": {"this_calculation": ["r²SCAN single point, 6 runs (2 atoms): from 3 s (1,024 k-points) to 6 s (1,372 k-points, light settings) on 4 vCPUs, summing to 27 s.", "r²SCAN relaxation, 3 runs (2 atoms, 4 steps): from 7 s to 12 s (both of those: 2,916 k-points, spin-polarised) on 4 vCPUs, summing to 27 s.", "B3LYP single point, 3 runs (2 atoms, 1,024 k-points): from 32 s to 64 s (spin-polarised) on 16 vCPUs, summing to 2.5 min.", "B3LYP relaxation (2 atoms, 1,024 k-points, 5 steps): 97 s on 16 vCPUs (Intel Xeon).", "Together these used 70 vCPU-minutes."]}}